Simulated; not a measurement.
{"material": "amorphous SiO₂/largely crystalline HfO₂ with an oxide layer of 75% Sr and 25% Y", "family": "dipole layers between amorphous silica and largely crystalline hafnia", "design": {"dopant": "Y", "codopant": "Sr", "share": 75}, "added_cations_1e14_per_cm2": {"Sr": 5.44, "Y": 1.81}, "method": "Learned potentials made this structure. NEP89 quenched the two films, and PET-MAD relaxed them, and then, with every mass set to 25 u, melted the middle of the stack at 5000 K, held it at 3200 K for 4.5 ps, cooled it to 1400 K in 9 ps and then to 100 K, and relaxed it. r²SCAN at 500 eV (PAW, Γ point, dipole correction) then relaxed it for up to 12 steps, towards 0.12 eV/Å. Atoms tagged 0 stayed where the potentials put them, and those tagged 2 moved as one body. The undoped stacks' and crystalline oxides' values were calculated beforehand in the DFT code, with the same PAW files. A threshold shift is the vacuum step of a blank, which is the same stack with a layer of HfO₂, less this stack's.", "check_against_measurements": "This method missed its check: for six elements, differences between mean shifts were 0.32 V off, where 0.25 was allowed and predicting no change gives 0.44. That supports a large change's direction, and not its size. The other quantities are unchecked. Measured with Sr alone, in other stacks: the most negative of five caps of unknown dose (Kirsch et al., Applied Physics Letters, 2008), whose shifts were 0.25 to 0.6 V in size (Sivasubramani et al., VLSI Symposium 2007). Measured with Y alone, in other stacks: −0.14 V for 0.1 nm of its oxide, and −0.22 V for 0.7 nm (Zheng et al., IEEE Transactions on Electron Devices, 2022).", "limits": "There is no silicon channel, gate metal or fixed charge, and the layer was put at the interface by hand. The potentials have no explicit long-range electrostatics. PET-MAD's energies favour large dipoles more than r²SCAN's do, so it probably exaggerates differences between layers. The slab's free faces can set its gap. The melt's height is fixed by an assumed volume for each oxide, which the added thickness mostly repeats.", "note": "This is one small glass. Its step scatters from glass to glass by 0.6 to 1.2 V, depending on the layer, so only the mean of many is a prediction. A state's shares are as the DFT code divides it among the atoms, and another division would give other shares.", "zero_of_the_shifts": "The blank only adds HfO₂ to HfO₂, which should shift nothing, yet its vacuum step lies 0.26 ± 0.05 V from that of the stack with no layer, for an unknown cause. So the zero of these shifts is unsure by about that much, and those from the blank were mostly more negative than the measured ones.", "threshold_shift_of_all_cells_V": {"mean": -1.021, "standard_error": 0.069, "cells": 126, "mean_from_the_stack_with_no_layer": -0.76}, "r2SCAN": {"vacuum_step_hafnia_less_silica_eV": -1.395, "slab_gap_eV": 4.115, "highest_filled_state_shares": {"O": 0.93, "Si": 0.0, "Hf": 0.02, "Sr": 0.03, "Y": 0.02}, "lowest_empty_state_shares": {"O": 0.48, "Si": 0.01, "Hf": 0.41, "Sr": 0.1, "Y": 0.01}, "threshold_shift_V": -0.301, "largest_force_left_eV_per_angstrom": 0.115, "dopants": {"Sr": {"effective_coordination_number": 4.83, "oxygen_bond_angstrom": 2.473, "share_of_its_oxygens_on_Si": 0.35, "share_of_its_oxygens_on_Hf": 0.69}, "Y": {"effective_coordination_number": 5.22, "oxygen_bond_angstrom": 2.249, "share_of_its_oxygens_on_Si": 0.45, "share_of_its_oxygens_on_Hf": 0.64}}, "Si_O_Si_bridges": 44, "oxygens_on_one_Si": 8, "O_O_bonds": 0}, "structure_from_the_learned_potentials": {"cell_angstrom": [10.5, 10.5, 29.0], "elements": "O O O O O Si Si O O O O O O O Si O O Si O O O Si Si Si Si O O Si O O O Si O Si O O O O O O O Si O O O Si O Si O O Si Si O O Si O Si O O Si Si O O O Si O Si O O Si O Si O O O O Hf Hf O Hf Hf O O O O O O O O Hf O O Hf Hf O Hf O Hf Hf O O O Hf O Hf Hf O Hf O Hf O O O O Hf O Hf Hf O Hf O Hf O Hf O O O O O O O O O O O O O O O Hf Hf Hf O O Sr Y O Y O Sr O O Sr O Sr O O O Sr Sr O", "tags": "00010000110000011110000101110100111110010010011010111110110100111001111021121221221111122221212221111121122211212212122211121112221211222121211211111111111111111", "positions_angstrom": [[8.595, 2.858, 5.211], [7.49, 2.323, 7.521], [4.572, 2.184, 7.805], [4.061, 3.914, 12.23], [8.938, 7.068, 8.462], [7.246, 3.088, 6.112], [4.482, 1.883, 6.216], [7.182, 4.684, 6.394], [7.889, 1.307, 12.486], [4.896, 10.402, 9.248], [0.291, 10.341, 7.875], [3.583, 8.041, 5.759], [9.866, 8.601, 6.169], [5.073, 6.066, 6.323], [10.054, 2.414, 5.813], [8.018, 5.808, 10.613], [10.343, 7.3, 11.58], [4.968, 1.518, 9.295], [3.849, 2.959, 14.642], [5.875, 2.416, 5.532], [7.478, 7.368, 6.36], [3.532, 6.531, 6.363], [8.811, 2.454, 8.443], [3.743, 7.336, 11.724], [6.568, 6.095, 6.897], [8.545, 3.576, 9.589], [2.496, 10.396, 10.368], [3.968, 2.549, 13.107], [2.935, 6.519, 7.883], [3.474, 4.787, 9.782], [10.207, 0.818, 5.475], [3.209, 9.513, 6.346], [3.788, 2.114, 10.222], [10.189, 8.952, 11.724], [0.707, 9.678, 12.665], [1.106, 2.168, 10.508], [9.002, 1.141, 9.362], [2.65, 5.409, 5.549], [6.499, 6.269, 8.518], [6.314, 1.615, 10.274], [4.184, 0.282, 5.971], [2.167, 3.931, 6.09], [1.082, 5.784, 9.696], [8.343, 9.506, 7.988], [10.048, 2.59, 7.423], [7.668, 6.888, 9.471], [2.755, 1.56, 12.542], [9.527, 10.202, 8.885], [5.94, 4.164, 10.256], [0.786, 3.398, 5.387], [4.57, 4.718, 10.93], [2.436, 1.452, 10.864], [8.701, 9.067, 12.384], [3.749, 8.19, 10.338], [0.9, 6.061, 11.298], [2.064, 4.099, 7.724], [3.547, 9.54, 9.487], [4.882, 6.205, 11.471], [1.741, 9.798, 5.751], [7.498, 4.24, 10.651], [8.673, 8.107, 7.193], [3.147, 9.31, 7.949], [10.039, 9.429, 10.18], [4.035, 8.119, 13.094], [7.217, 8.637, 11.883], [3.262, 2.797, 5.685], [2.335, 5.307, 8.795], [7.252, 8.192, 10.306], [6.189, 9.892, 11.919], [6.492, 1.006, 11.811], [6.859, 7.438, 12.908], [0.245, 10.005, 6.285], [3.838, 2.749, 23.723], [10.127, 2.781, 20.121], [4.397, 9.232, 15.52], [1.396, 2.748, 23.783], [8.936, 0.899, 19.653], [2.545, 4.498, 23.358], [9.046, 7.998, 21.769], [0.823, 9.691, 18.082], [10.457, 6.247, 22.259], [9.086, 9.753, 23.719], [4.707, 6.214, 20.168], [2.487, 5.089, 18.402], [10.028, 0.787, 18.025], [4.728, 9.803, 20.082], [8.914, 4.254, 14.688], [9.086, 2.752, 23.721], [6.644, 2.75, 23.776], [2.544, 0.998, 23.356], [6.325, 1.0, 21.958], [7.673, 6.33, 19.445], [7.791, 4.499, 23.35], [3.88, 4.371, 19.664], [1.396, 9.746, 23.782], [10.459, 2.75, 22.253], [9.048, 1.006, 21.765], [9.371, 5.429, 16.148], [3.777, 1.162, 19.636], [7.794, 9.722, 19.242], [5.337, 7.805, 18.14], [0.716, 9.58, 16.125], [2.545, 7.996, 23.359], [5.062, 4.509, 17.898], [0.949, 6.332, 18.338], [5.207, 6.25, 22.249], [6.321, 4.5, 21.959], [7.792, 7.999, 23.351], [7.738, 2.581, 19.461], [6.326, 2.817, 18.043], [3.798, 1.0, 21.771], [9.593, 6.85, 14.637], [6.645, 6.25, 23.774], [3.838, 9.752, 23.728], [8.791, 8.024, 19.672], [3.796, 8.004, 21.772], [4.015, 8.012, 19.574], [7.794, 1.0, 23.348], [1.073, 0.999, 21.967], [10.46, 9.747, 22.252], [10.265, 6.244, 20.096], [8.817, 4.44, 19.553], [4.777, 1.492, 17.986], [5.207, 2.75, 22.25], [10.013, 7.994, 18.034], [7.784, 3.942, 12.191], [2.631, 2.81, 19.822], [1.071, 4.5, 21.972], [1.398, 6.247, 23.789], [3.841, 6.25, 23.725], [10.27, 9.693, 20.127], [6.646, 9.75, 23.777], [2.177, 7.994, 18.738], [2.296, 0.391, 18.573], [9.042, 4.506, 21.766], [3.794, 4.504, 21.769], [9.086, 6.249, 23.73], [5.171, 2.821, 20.128], [1.073, 7.994, 21.97], [5.584, 8.036, 14.586], [5.207, 9.751, 22.253], [6.408, 6.177, 17.588], [7.657, 4.452, 17.612], [6.323, 8.001, 21.96], [5.967, 10.064, 17.174], [9.193, 8.611, 15.66], [0.16, 4.878, 12.084], [8.81, 5.846, 12.919], [5.364, 1.71, 12.816], [2.467, 9.861, 14.237], [8.054, 6.884, 16.705], [2.321, 6.551, 11.908], [3.413, 5.038, 15.892], [5.467, 6.35, 15.71], [9.936, 2.458, 11.991], [0.889, 5.952, 16.377], [7.149, 9.102, 15.254], [10.118, 4.656, 18.053], [7.119, 2.636, 14.411], [1.051, 2.668, 18.154], [7.04, 1.772, 16.612]]}, "structure_after_r2SCAN": {"cell_angstrom": [10.5, 10.5, 29.0], "elements": "O O O O O Si Si O O O O O O O Si O O Si O O O Si Si Si Si O O Si O O O Si O Si O O O O O O O Si O O O Si O Si O O Si Si O O Si O Si O O Si Si O O O Si O Si O O Si O Si O O O O Hf Hf O Hf Hf O O O O O O O O Hf O O Hf Hf O Hf O Hf Hf O O O Hf O Hf Hf O Hf O Hf O O O O Hf O Hf Hf O Hf O Hf O Hf O O O O O O O O O O O O O O O Hf Hf Hf O O Sr Y O Y O Sr O O Sr O Sr O O O Sr Sr O", "tags": "00010000110000011110000101110100111110010010011010111110110100111001111021121221221111122221212221111121122211212212122211121112221211222121211211111111111111111", "positions_angstrom": [[8.595, 2.858, 5.211], [7.49, 2.323, 7.521], [4.572, 2.184, 7.805], [4.118, 3.934, 12.214], [8.938, 7.068, 8.462], [7.246, 3.088, 6.112], [4.482, 1.883, 6.216], [7.182, 4.684, 6.394], [7.892, 1.318, 12.472], [4.909, 10.404, 9.242], [0.291, 10.341, 7.875], [3.583, 8.041, 5.759], [9.866, 8.601, 6.169], [5.073, 6.066, 6.323], [10.054, 2.414, 5.813], [8.016, 5.82, 10.586], [10.365, 7.321, 11.55], [4.974, 1.52, 9.287], [3.823, 2.988, 14.605], [5.875, 2.416, 5.532], [7.478, 7.368, 6.36], [3.532, 6.531, 6.363], [8.811, 2.454, 8.443], [3.75, 7.345, 11.678], [6.568, 6.095, 6.897], [8.554, 3.59, 9.57], [2.525, 10.394, 10.383], [3.971, 2.572, 13.078], [2.935, 6.519, 7.883], [3.457, 4.78, 9.791], [10.207, 0.818, 5.475], [3.209, 9.513, 6.346], [3.796, 2.117, 10.209], [10.192, 8.963, 11.699], [0.671, 9.74, 12.639], [1.104, 2.155, 10.444], [8.995, 1.141, 9.362], [2.65, 5.409, 5.549], [6.499, 6.269, 8.518], [6.316, 1.624, 10.27], [4.184, 0.282, 5.971], [2.167, 3.931, 6.09], [1.076, 5.806, 9.674], [8.343, 9.506, 7.988], [10.048, 2.59, 7.423], [7.662, 6.904, 9.454], [2.742, 1.613, 12.504], [9.527, 10.202, 8.885], [5.944, 4.176, 10.205], [0.786, 3.398, 5.387], [4.588, 4.732, 10.902], [2.437, 1.463, 10.831], [8.699, 9.078, 12.345], [3.756, 8.175, 10.288], [0.909, 6.077, 11.276], [2.064, 4.099, 7.724], [3.558, 9.545, 9.476], [4.897, 6.22, 11.438], [1.741, 9.798, 5.751], [7.495, 4.255, 10.614], [8.673, 8.107, 7.193], [3.147, 9.31, 7.949], [10.048, 9.42, 10.157], [4.035, 8.163, 13.024], [7.218, 8.654, 11.839], [3.262, 2.797, 5.685], [2.335, 5.307, 8.795], [7.252, 8.222, 10.265], [6.185, 9.903, 11.905], [6.49, 1.017, 11.805], [6.86, 7.446, 12.839], [0.245, 10.005, 6.285], [3.887, 2.993, 23.487], [10.192, 3.019, 19.89], [4.434, 9.417, 15.402], [1.445, 2.992, 23.547], [8.978, 1.131, 19.422], [2.595, 4.741, 23.122], [9.095, 8.241, 21.533], [0.853, 9.929, 17.864], [10.506, 6.491, 22.023], [9.136, 9.996, 23.483], [4.776, 6.455, 19.93], [2.547, 5.377, 18.21], [10.078, 1.033, 17.804], [4.764, 10.038, 19.847], [8.883, 4.417, 14.603], [9.135, 2.996, 23.485], [6.694, 2.993, 23.54], [2.594, 1.241, 23.12], [6.375, 1.244, 21.722], [7.728, 6.567, 19.265], [7.841, 4.743, 23.114], [3.926, 4.614, 19.438], [1.445, 9.99, 23.546], [10.508, 2.993, 22.017], [9.097, 1.25, 21.529], [9.384, 5.639, 16.007], [3.809, 1.389, 19.393], [7.845, 9.954, 19.028], [5.41, 8.054, 17.944], [0.727, 9.805, 15.916], [2.594, 8.24, 23.123], [5.096, 4.71, 17.677], [0.996, 6.588, 18.111], [5.256, 6.494, 22.013], [6.37, 4.744, 21.723], [7.841, 8.242, 23.115], [7.785, 2.81, 19.315], [6.378, 3.034, 17.893], [3.847, 1.244, 21.535], [9.62, 6.994, 14.475], [6.694, 6.494, 23.538], [3.888, 9.996, 23.492], [8.845, 8.251, 19.446], [3.846, 8.247, 21.536], [4.058, 8.25, 19.341], [7.844, 1.244, 23.112], [1.123, 1.242, 21.731], [10.51, 9.991, 22.016], [10.33, 6.504, 19.876], [8.86, 4.67, 19.364], [4.83, 1.712, 17.763], [5.257, 2.993, 22.014], [10.056, 8.216, 17.79], [7.779, 3.953, 12.147], [2.685, 3.05, 19.57], [1.121, 4.744, 21.736], [1.447, 6.491, 23.553], [3.89, 6.494, 23.489], [10.322, 9.931, 19.89], [6.695, 9.994, 23.541], [2.221, 8.252, 18.505], [2.334, 0.632, 18.324], [9.092, 4.749, 21.53], [3.843, 4.747, 21.533], [9.136, 6.492, 23.494], [5.22, 3.057, 19.891], [1.123, 8.238, 21.734], [5.601, 8.21, 14.473], [5.256, 9.994, 22.017], [6.429, 6.393, 17.423], [7.69, 4.675, 17.472], [6.372, 8.244, 21.724], [6.041, 10.281, 17.0], [9.227, 8.815, 15.401], [0.17, 4.892, 12.053], [8.801, 5.89, 12.848], [5.35, 1.703, 12.806], [2.48, 9.954, 14.148], [8.063, 7.105, 16.524], [2.335, 6.554, 11.882], [3.415, 5.191, 15.692], [5.471, 6.53, 15.57], [9.94, 2.486, 11.928], [0.94, 6.136, 16.172], [7.178, 9.314, 15.052], [10.164, 4.902, 17.873], [7.137, 2.744, 14.323], [1.097, 2.909, 17.917], [7.179, 1.95, 16.536]]}, "run_times": ["melt and quench of 2 cells with the learned potential PET-MAD, 64 runs (161 atoms): 2,506 to 7,075 s each on 4 vCPUs (AMD EPYC, Intel Xeon).", "r²SCAN relaxation, 128 runs (161 atoms): 135 to 1,122 s each on 16 vCPUs (AMD EPYC, Intel Xeon).", "HSE06 single point, 4 runs (161 atoms): 545 to 1,214 s each on 16 vCPUs (AMD EPYC, Intel Xeon)."]}